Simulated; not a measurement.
{"formula": "Sc4CSb2", "space_group": "I4/mmm", "property": "magnetic ordering temperature, exchange couplings and magnons", "method": {"name": "r²SCAN linear response, with a classical Monte Carlo", "program": "The DFT code and UppASD 6.0.2"}, "notes": ["The spins are turned slightly, with all the electrons free to relax, and the energy is mapped on E = −Σ J e·e over pairs of unit vectors, so a positive J favours parallel spins.", "The Curie–Weiss temperature is much rougher than an ordering temperature, and can have the wrong sign where couplings compete.", "A coupling's neighbours are the number of such pairs that an atom of its first site has, on average.", "An element's sites are numbered as they come in the structure.", "The values leave out spin–orbit coupling."], "caution": "Some of these results are doubtful; see the notes after them.", "values": {"curie_temperature_K": 127, "mean_field_temperature_K": 165, "curie_weiss_temperature_K": 164, "model_keeps_the_order": true, "magnon_bandwidth_meV": 420, "mean_spins_with_what_they_induce_μB": {"Sc1": 0.26, "Sc2": 0.36}, "chief_couplings": [{"pair": "Sc1–Sc1", "distance_Å": 3.14, "neighbours": 4, "J_meV": 0.45}, {"pair": "Sc1–Sc1", "distance_Å": 4.44, "neighbours": 2, "J_meV": 3.02}, {"pair": "Sc1–Sc1", "distance_Å": 4.44, "neighbours": 2, "J_meV": 1.43}, {"pair": "Sc1–Sc2", "distance_Å": 3.19, "neighbours": 4, "J_meV": 4.15}, {"pair": "Sc1–Sc2", "distance_Å": 5.47, "neighbours": 8, "J_meV": 1.01}, {"pair": "Sc1–Sc2", "distance_Å": 5.6, "neighbours": 4, "J_meV": 0.8}, {"pair": "Sc2–Sc2", "distance_Å": 4.24, "neighbours": 4, "J_meV": 2.33}, {"pair": "Sc2–Sc2", "distance_Å": 4.58, "neighbours": 1, "J_meV": 2.61}, {"pair": "Sc2–Sc2", "distance_Å": 6.38, "neighbours": 4, "J_meV": 3.82}]}, "structure": {"cell": {"a": 4.441, "c": 14.855}, "sites": [["Sc", "4c", 0, 0.5, 0], ["Sc", "4e", 0, 0, 0.1542], ["C", "2a", 0, 0, 0], ["Sb", "4e", 0, 0, 0.3555]], "relaxed_in": "r²SCAN", "starting_structure": "a calculated one from the Open Quantum Materials Database"}, "ground_state": {"method": "r²SCAN", "program": "dft", "energy_above_hull_meV_per_atom": 0, "magnetic_order": "ferromagnetic", "kind_of_order_is_decided_in_this_method": false}, "notes_on_the_results": {"notes": ["No d or f shell in it has a moment of over 0.25 μB, so the model takes the atoms with the largest moments for its spins. Such moments needn't act as rigid spins, so its temperatures may be far off.", "In this calculation it is a metal.", "All of one atom's couplings add up to: Sc1 +36.8, Sc2 +47.5 meV. The model fades them out between 12 and 24 Å, and each sum is of the faded ones, though the chief couplings are given whole.", "In the model this order is stable against every small turn, so no spiral, canting or other order lies lower.", "Moments this small change their size as they turn, which the model leaves out, so the temperatures may be wrong by a factor of two or more.", "The magnons are from linear spin-wave theory without anisotropy, and the stiffness D of ħω = Dq² is 493 meV Å², the geometric mean of three principal values that run from 430 to 530. That is an exchange stiffness A of 1.7 pJ/m. But the long waves depend too much on distant couplings for that to be given as a value. The higher magnons would be broadened by the electrons' spin flips. The model holds these small moments at a fixed size, so its magnons may be far off.", "The response is on a k-mesh of 864 points, with a smearing of 0.1 eV.", "A metal's distant couplings converge slowly. In our test on 142 metals of up to 16 atoms, by the force theorem, a k-mesh 1.5 times as fine, with the couplings faded out by 36 Å, changed the mean-field temperature by a median 1%. It changed those stiffnesses and magnon speeds that we would give as values by a median 3%, and one in ten by over 14%, and it reversed the order's stability against small turns in 9 of the metals.", "The remaining notes are on the crystal's structure and ground state.", "The magnetic order is undecided, since the lowest states are too close to rank with confidence. DFT often gives a metal weak moments that the real one lacks, so this one's may not be real."]}, "run_times": {"this_property": ["r²SCAN single point (7 atoms, 100 k-points, spin-polarised, light settings): 7 s on 4 vCPUs (AMD EPYC).", "r²SCAN single point with exchange couplings (7 atoms, 864 k-points, spin-polarised): 4.5 min on 8 vCPUs (Intel Xeon).", "UppASD, classical Heisenberg Monte Carlo temperature scan with the model's ground state and spin waves (4 spins and 3,139 couplings per cell, supercells of some thousands of spins): 5.7 min on 4 vCPUs (AMD EPYC).", "Together these used 60 vCPU-minutes."]}}